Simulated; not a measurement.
{"material": "A monolayer of NbOCl₂, of NbOI₂'s type, at +2% biaxial strain", "series": ["A monolayer of NbOCl₂: the biaxial strain changes"], "method": "Plane-wave PAW DFT in VASP, with static nuclei and a dipole correction, for a free-standing layer. It's relaxed in r²SCAN+rVV10 at 700 eV and 8×6 k-points, and everything is relaxed again in each of r²SCAN, PBEsol and LDA. The strain is from each method's own relaxed lattice (positive is tensile), and is held. No larger cell was tried, so an antipolar or other form could lie lower. HSE06 gives single points on the r²SCAN+rVV10 structures, at 450 eV and 6×4 k-points. Levels are generalised Kohn–Sham ones, on the mesh and the lines of symmetry, or for HSE06 on its mesh and at the main method's edges and valleys. Spin–orbit coupling is left out unless it's named, and starts with spin were tried in r²SCAN+rVV10. The layer's type of structure is assumed, and it may never have been made in that form. The polar form is tested by shaking it and relaxing it again without symmetry, in one cell. A reversal is the same in every cell, on the polar form's lattice. Its path is a climbing-image elastic band without symmetry, by way of the lowest of several forms that lie midway between the polarities. Any other of those that lies under that band's top gets a band too, and the lowest top, to within 1%, is the barrier. It's tested for a lower way beside it, by its curvatures or, if it's a midway form, by a shake. HSE06's barrier is only the highest of its energies at the summits and wells of r²SCAN+rVV10's path, and not its own saddle's. Real layers switch by nuclei and moving walls, so the barrier gives no coercive field or Curie temperature. The FFT grids are set by hand, so that compared runs share them, and VASP warns wherever one is under its accurate size.", "definitions": "The layer has metal–oxygen chains along x, which halogens bridge along y, in a rectangular cell of 8 atoms. Its polar shift is the metals' along x, from midway between their oxygens. The pairing is the difference between the long and short metal–metal distances along y. The polarisation is the dipole per area, from Berry phases on the straight way from no shift, and the effective charge is a metal's share of that dipole over the shift. The barrier is the top of the path over the polar form, with that form's lattice held.", "known_errors": ["Against measurements, r²SCAN+rVV10's mean absolute error, as a share of their mean, is 0.4% for lattice constants (16 values; 8% in changes between like cases, with 15 of 16 the right way; mark met); 21% for polar displacements in the types of NbOI₂ and CuInP₂S₆ (8 values, mostly too low; 33% in changes between like cases, with 5 of 5 the right way; mark missed); 5% for the metals' pairing in NbOI₂'s type (3 values, mostly too high; 16% in changes between like cases, with 3 of 3 the right way; mark met); and it's right on whether one cell is polar, antipolar or centred for 17 of 17 compounds (mark met). The marks are our own, and were set beforehand. Nearly all those measurements are of bulk crystals, and some at room temperature. They don't include the lattices of SnS, SnSe, GeS or GeSe, on which the methods differ far more.", "Polarisations and barriers weren't checked against measurements. In an early sample of these monolayers, r²SCAN+rVV10's barriers differ from the RPA's by 4.6% (4 cases, mostly above, and 8% at worst). A barrier depends steeply on the lattice. Repeats with other shakes and four times the search found no lower form, and moved the relaxed barriers by up to 0.2 meV a cell in SnS, GeSe and In₂Se₃, and 2.5 meV (0.9%) in CuInP₂S₆.", "In an early sample, Quantum ESPRESSO differs from VASP by 0.1% (2 cases, mostly below, and 0.8% at worst) in the polarisation, and 3.0% (2 cases, and 47% at worst) in the barrier. Each such percentage is the sum of the differences' sizes over the sum of the values'. A later case can differ by more than the sample's worst.", "Band edges and gaps weren't checked against measurements. These methods' gaps, HSE06's included, are usually under a free layer's quasiparticle gap."], "verdict": {"r²SCAN+rVV10": "The polar form is a local minimum.", "r²SCAN": "The polar form is a local minimum.", "PBEsol": "The polar form is a local minimum.", "LDA": "The polar form is a local minimum.", "methods_agree_on_whether_it_has_a_stable_polar_form": "yes"}, "form_relaxed_from_a_polar_start": {"r²SCAN+rVV10": {"lattice_A": [3.943, 6.814], "thickness_A": 3.87, "polar_shift_A": 0.18, "pairing_A": 0.877}, "r²SCAN": {"lattice_A": [3.958, 6.847], "thickness_A": 3.87, "polar_shift_A": 0.193, "pairing_A": 0.888}, "PBEsol": {"lattice_A": [3.946, 6.783], "thickness_A": 3.83, "polar_shift_A": 0.178, "pairing_A": 0.848}, "LDA": {"lattice_A": [3.898, 6.722], "thickness_A": 3.81, "polar_shift_A": 0.137, "pairing_A": 0.829}, "r²SCAN+rVV10_bonds_A": ["Nb: 1 O at 1.79, 1 O at 2.15, 2 Cl at 2.45, 2 Cl at 2.54"], "tension_along_x_and_y_N_per_m": {"r²SCAN+rVV10": [2.08, 1.53], "r²SCAN": [1.94, 1.53], "PBEsol": [1.97, 1.42], "LDA": [2.38, 1.44]}, "polarisation_pC_per_m": {"r²SCAN+rVV10": 195.0, "r²SCAN": 204.0, "PBEsol": 198.0, "LDA": 165.0, "HSE06": 191.0}, "effective_charge_e": {"r²SCAN+rVV10": 9.1, "r²SCAN": 8.9, "PBEsol": 9.3, "LDA": 9.8, "HSE06": 8.9}, "gap_eV": {"r²SCAN+rVV10": 1.197, "r²SCAN": 1.222, "PBEsol": 0.92, "PBEsol with spin–orbit coupling": 0.917, "LDA": 0.792, "HSE06": 1.966}, "valence_and_conduction_edges_against_the_vacuum_above_eV": {"r²SCAN+rVV10": [-6.197, -5.0], "r²SCAN": [-6.178, -4.957], "PBEsol": [-5.888, -4.968], "PBEsol with spin–orbit coupling": [-5.888, -4.97], "LDA": [-6.086, -5.293], "HSE06": [-6.664, -4.698]}, "their_places": {"r²SCAN+rVV10": ["X", "Y"], "PBEsol with spin–orbit coupling": ["X", "Y"], "HSE06": ["X", "Y"]}}, "other_forms'_energies_on_that_lattice_meV_per_cell": {"with no polar shift": {"r²SCAN+rVV10": 155.67, "r²SCAN": 194.31, "PBEsol": 148.17, "LDA": 63.64, "HSE06": 239.4}, "with the cell's two metals shifted opposite ways": {"r²SCAN+rVV10": 14.18, "r²SCAN": 15.13, "PBEsol": 13.38, "LDA": 8.76}}, "reversal_with_the_lattice_held": {"barrier_meV_per_cell": {"r²SCAN+rVV10": 79.43, "r²SCAN": 98.44, "PBEsol": 75.76, "LDA": 33.37, "HSE06": 120.86}, "methods_agree_that_the_top_is_above_the_polar_form": "yes", "route": {"r²SCAN+rVV10": "By the form with the cell's two metals shifted opposite ways, with a top on each side of that.", "r²SCAN": "By the form with the cell's two metals shifted opposite ways, with a top on each side of that.", "PBEsol": "By the form with the cell's two metals shifted opposite ways, with a top on each side of that.", "LDA": "By the form with the cell's two metals shifted opposite ways, with a top on each side of that."}, "r²SCAN+rVV10_path": {"note": "The second half is the first one's image.", "distance_over_all_atoms_A": [0.0, 0.06, 0.13, 0.2, 0.3, 0.39], "energy_meV_per_cell": [0.0, 5.6, 43.6, 79.4, 35.9, 14.2], "polar_shift_A": [0.18, 0.17, 0.14, 0.09, 0.03, 0.0], "bonds_at_the_top_A": ["Nb: 1 O at 1.79, 1 O at 2.15, 2 Cl at 2.44, 2 Cl at 2.54", "Nb: 1 O at 1.97, 1 O at 1.98, 2 Cl at 2.44, 2 Cl at 2.54"], "largest_force_left_at_the_top_eV_per_A": 0.006}}, "r²SCAN+rVV10_structure_relaxed_from_a_polar_start": {"cell_A": [[3.9429, 0.0, 0.0], [0.0, 6.8138, 0.0], [0.0, 0.0, 18.0]], "fractional_positions": {"Nb": "0.0502 0.7822 0.5000; 0.0502 0.2178 0.5000", "O": "0.5045 0.7764 0.5000; 0.5045 0.2236 0.5000", "Cl": "0.0023 0.0000 0.6075; 0.0023 0.0000 0.3925; 0.9938 0.5000 0.5913; 0.9938 0.5000 0.4087"}}, "run_times": ["r²SCAN+rVV10 relaxation in VASP, 5 runs (8 atoms): 391 to 1,947 s each on 16 vCPUs (AMD EPYC).", "r²SCAN+rVV10 single point and bands in VASP (8 atoms): 463 s on 32 vCPUs (AMD EPYC).", "r²SCAN+rVV10 relaxation in VASP, 4 runs (8 atoms): 405 to 2,358 s each on 32 vCPUs (AMD EPYC).", "r²SCAN+rVV10 elastic band in VASP, 3 runs (8 atoms): 2,218 to 3,229 s each on 32 vCPUs (AMD EPYC).", "r²SCAN+rVV10 Berry phases in VASP (8 atoms): 1,144 s on 32 vCPUs (AMD EPYC).", "r²SCAN relaxation in VASP, 3 runs (8 atoms): 522 to 1,886 s each on 16 vCPUs (AMD EPYC).", "r²SCAN single point and bands in VASP (8 atoms): 506 s on 32 vCPUs (AMD EPYC).", "r²SCAN relaxation in VASP, 3 runs (8 atoms): 937 to 1,089 s each on 32 vCPUs (AMD EPYC, Intel Xeon).", "r²SCAN elastic band in VASP, 2 runs (8 atoms): 1,914 to 2,822 s each on 32 vCPUs (Intel Xeon).", "r²SCAN Berry phases in VASP (8 atoms): 723 s on 32 vCPUs (Intel Xeon).", "PBEsol relaxation in VASP, 6 runs (8 atoms): 289 to 1,073 s each on 16 vCPUs (AMD EPYC).", "PBEsol single point and bands in VASP (8 atoms): 418 s on 16 vCPUs (AMD EPYC).", "PBEsol single point and bands with spin–orbit coupling in VASP (8 atoms): 781 s on 32 vCPUs (Intel Xeon).", "PBEsol elastic band in VASP (8 atoms): 2,626 s on 32 vCPUs (AMD EPYC).", "PBEsol Berry phases in VASP (8 atoms): 775 s on 32 vCPUs (AMD EPYC).", "LDA relaxation in VASP, 6 runs (8 atoms): 302 to 1,167 s each on 16 vCPUs (AMD EPYC, Intel Xeon).", "LDA single point and bands in VASP (8 atoms): 509 s on 16 vCPUs (AMD EPYC).", "LDA elastic band in VASP, 2 runs (8 atoms): 2,092 to 2,168 s each on 32 vCPUs (AMD EPYC).", "LDA Berry phases in VASP (8 atoms): 808 s on 32 vCPUs (Intel Xeon).", "HSE06 single point in VASP, 4 runs (8 atoms): 949 to 1,763 s each on 32 vCPUs (AMD EPYC, Intel Xeon).", "r²SCAN+rVV10 single points with spin in VASP (8 atoms): 1,923 s on 32 vCPUs (AMD EPYC).", "r²SCAN+rVV10 single points with spin in VASP (8 atoms): 1,457 s on 16 vCPUs (Intel Xeon).", "HSE06 Berry phases in VASP (8 atoms): 2,363 s on 16 vCPUs (AMD EPYC)."]}